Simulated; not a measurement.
{"formula": "NaAlSi3O8", "space_group": "P-1", "property": "electronic permittivity and Born charges", "method": {"name": "HSE06 perturbation theory, with the ions held, on the structure from r²SCAN", "program": "dft", "known_error": "In our tests of HSE06 on 19 crystals without moments, the electronic permittivity was typically 2% from the measured one, and at worst 35% too low."}, "notes": ["The indices and the reflectance, at normal incidence, hold well below the gap and above the vibrations, and the polarisability is by Clausius and Mossotti's relation. A single permittivity is a mean over directions, and the single index and the reflectance follow from the mean electronic permittivity. The principal indices are listed lowest first, and the birefringence is their spread.", "Tensors have x along a and y in the plane of a and b, and a Born tensor is that of the atom at its site's listed position, with a row for each direction of the field. An element's sites are numbered in the structure's order.", "The structure's stability wasn't tested in HSE06.", "The remaining notes are on the crystal's structure and ground state.", "The gap in r²SCAN is typically 20 to 30% too narrow, by our tests."], "values": {"electronic_permittivity": 2.31, "refractive_index": 1.52, "principal_refractive_indices": [1.515, 1.519, 1.525], "birefringence": 0.011, "reflectance_below_the_gap": 0.043, "electronic_polarisability_Å3_per_formula_unit": 12.0, "electronic_permittivity_tensor": [[2.31, 0, 0], [0, 2.32, -0.01], [0, -0.01, 2.3]], "born_charges_e": [{"site": "Na", "mean": 1.15, "tensor": [[1.15, -0.04, 0.01], [-0.04, 1.17, 0], [0.01, 0.02, 1.15]]}, {"site": "Al", "mean": 2.64, "tensor": [[2.87, 0.12, -0.04], [0.07, 2.33, 0.05], [0.06, -0.19, 2.72]]}, {"site": "Si1", "mean": 3.27, "tensor": [[3.47, -0.07, 0.03], [-0.13, 3.31, 0.06], [0.04, 0.35, 3.02]]}, {"site": "Si2", "mean": 3.19, "tensor": [[3.0, -0.02, -0.02], [0.07, 3.46, -0.21], [0.04, -0.03, 3.12]]}, {"site": "Si3", "mean": 3.13, "tensor": [[2.94, -0.01, 0], [0.03, 3.26, -0.05], [-0.18, -0.25, 3.18]]}, {"site": "O1", "mean": -1.7, "tensor": [[-2.6, -0.17, 0.02], [-0.18, -1.31, 0.07], [-0.05, 0.05, -1.2]]}, {"site": "O2", "mean": -1.65, "tensor": [[-1.87, 0.19, 0.56], [0.17, -1.23, -0.1], [0.47, -0.1, -1.85]]}, {"site": "O3", "mean": -1.66, "tensor": [[-1.1, 0, -0.05], [-0.03, -2.7, 0.08], [-0.03, -0.04, -1.19]]}, {"site": "O4", "mean": -1.74, "tensor": [[-1.88, 0.65, 0.61], [0.68, -1.7, -0.59], [0.63, -0.55, -1.62]]}, {"site": "O5", "mean": -1.62, "tensor": [[-1.17, -0.01, 0], [0.02, -1.55, 0.38], [-0.04, 0.48, -2.13]]}, {"site": "O6", "mean": -1.69, "tensor": [[-1.08, -0.22, 0.12], [-0.29, -2.28, 0.59], [0.16, 0.55, -1.7]]}, {"site": "O7", "mean": -1.63, "tensor": [[-1.86, -0.33, -0.46], [-0.3, -1.57, -0.26], [-0.34, -0.16, -1.46]]}, {"site": "O8", "mean": -1.69, "tensor": [[-1.87, -0.1, -0.78], [-0.07, -1.17, -0.02], [-0.78, -0.12, -2.03]]}]}, "measured": ["Measured: refractive index 1.53 (albite, at 589 nm, single listed index).", "Measured: refractive index 1.529 (albite, average refractive index).", "Measured: refractive index 1.529 (albite, average index).", "Measured: size of the birefringence 0.008 (albite, single crystal, at 589 nm, maximum birefringence).", "Measured: size of the birefringence 0.008 (albite, single crystal, visible)."], "structure": {"cell": {"a": 7.174, "b": 7.429, "c": 7.714, "alpha": 115.16, "beta": 107.47, "gamma": 100.48}, "sites": [["Na", "2i", 0.1448, 0.2747, 0.2521], ["Al", "2i", 0.2077, 0.842, 0.1764], ["Si", "2i", 0.237, 0.1823, 0.8252], ["Si", "2i", 0.3123, 0.5807, 0.7996], ["Si", "2i", 0.3595, 0.7965, 0.5599], ["O", "2i", 0.0338, 0.1225, 0.8656], ["O", "2i", 0.1898, 0.7063, 0.9198], ["O", "2i", 0.2245, 0.3288, 0.7176], ["O", "2i", 0.2599, 0.9683, 0.6704], ["O", "2i", 0.2679, 0.7081, 0.3108], ["O", "2i", 0.278, 0.5902, 0.5848], ["O", "2i", 0.3892, 0.1025, 0.3198], ["O", "2i", 0.4376, 0.317, 0.0538]], "relaxed_in": "r²SCAN", "starting_structure": "a measured one from the Crystallography Open Database"}, "ground_state": {"method": "r²SCAN", "program": "dft", "energy_above_hull_meV_per_atom": 0, "magnetic_order": "none"}, "run_times": {"this_property": ["HSE06 single point (26 atoms, 8 k-points): 13 s on 16 vCPUs (AMD EPYC).", "HSE06 DFPT permittivity and Born charges with their ground state (26 atoms, 8 k-points, further k-points of its own for the field's response): 81 s on 16 vCPUs (AMD EPYC).", "Together these used 25 vCPU-minutes."]}}